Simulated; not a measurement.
{"formula": "Bi2TeSe2", "space_group": "R-3m", "property": "point defect", "of": {"defect": "Se vacancy"}, "method": {"name": "DD-RSH-CAM supercell at one k-point, with the atoms held where r²SCAN+rVV10 left them after a search in PBEsol, and corrected for its size", "program": "VASP 6.6.1, with our DFT code for the band gap and the permittivities, and pydefect 0.10.1 for the correction", "known_error": "Seven anion vacancies' levels were 0.2 eV from measured ones on average."}, "notes": ["Charges from +2 to 0 were calculated, in a supercell of 50 atoms whose images lie 11.2 Å apart. There, at one mean-value k-point, away from Γ, VASP relaxed seven defect structures with PBEsol, and then, with r²SCAN+rVV10, the best at each charge that the defect held. A relaxation stops, often at its first step in the second functional, once it is predicted to gain under 4 meV more in the first or 8 meV in the second, and that gain is counted. One that runs out of steps may have up to 50 meV left. The size correction (after Kumagai and Oba) uses a static permittivity of 16 to 104 by axis.", "The remaining notes are on the crystal's structure and ground state.", "The ground state's two gaps alone don't show whether spin–orbit coupling has inverted the bands.", "Without spin–orbit coupling, the gap in r²SCAN+rVV10 of a compound of Pb, Bi or Po can be far wider than the real one, as it is in PbTe and Bi₂Te₃.", "With spin–orbit coupling a gap in r²SCAN+rVV10 is usually too narrow, unless the bands are inverted, so it needn't be nearer the real one than the gap without."], "caution": "Some of these results are doubtful; see the notes after them.", "values": {"host_band_gap_eV": 1.08, "stable_charges": null, "transition_levels": [{"charges": "+2/0", "above_valence_band_eV": 0.88, "below_conduction_band_eV": 0.2}]}, "structure": {"cell": {"a": 4.236, "c": 29.873}, "sites": [["Bi", "6c", 0, 0, 0.4043], ["Te", "3a", 0, 0, 0], ["Se", "6c", 0, 0, 0.2122]], "relaxed_in": "r²SCAN+rVV10", "starting_structure": "a calculated one from the Materials Project"}, "ground_state": {"method": "r²SCAN+rVV10", "program": "our DFT code", "energy_above_hull_meV_per_atom": 41, "magnetic_order": "none"}, "notes_on_the_results": {"notes": ["VASP then ran DD-RSH-CAM on three of the defect's structures and on the perfect cell, with the atoms held. Those are the states that were stable in r²SCAN or might become so, and the hybrid hasn't tested any other charge. The valence-band top is the perfect cell's highest level, moved by r²SCAN's step from its k-point to the true top, and the gap of 1.1 eV is DD-RSH-CAM's by our DFT code. These values leave out spin–orbit coupling, which narrows the ground state's gap by 0.92 eV. DD-RSH-CAM's share of exact exchange falls from 100% at short range to 5% at long range, which is the inverse of the crystal's electronic permittivity, and is half way between at 0.4 Å.", "The study in r²SCAN has these doubts. A separate search, for the crystal's doping limits, found this defect lower, with a formation energy at the valence-band top of 3.18 eV at a charge of −2 and 3.75 eV at −3. So which charges are stable isn't settled, nor is any level or energy that this undercuts. The hybrid ran only on its structures, so a level beside a charge of −2 and −3 isn't settled here either.", "As the Fermi level rises through the gap, the defect's charge seems to go from +2 to 0. (+2/0) lies 0.88 eV above the valence-band top and 0.20 eV below the conduction-band bottom. It takes more than one electron at once (negative U), and there the charge +1 lies 0.13 eV higher. No negative state was found to be stable in the gap.", "Counting from the valence-band top, the study from r²SCAN+rVV10's energies, in HSE06's gap of 1.2 eV, has (+2/0) at 0.81 eV. That puts (+2/0) 0.38 eV below HSE06's conduction-band bottom.", "At a charge of +2, its 3 nearest Bi (at first 2.87 Å away) move about 0.2 Å outwards. At a charge of 0, its 3 nearest Bi (at first 2.87 Å away) move about 0.15 Å inwards.", "No run was made at a negative charge, since the search stops where PBEsol shows no level of the defect's own for more electrons, so such a state isn't ruled out.", "The remaining notes are on the crystal's structure and ground state.", "Another structure of this formula, one from the Materials Project in space group R3m, lies 40 meV per atom below the crystal."]}, "run_times": {"this_property": ["Our DFT code, r²SCAN DFPT permittivity and Born charges with their ground state (5 atoms, 200 k-points, 1,350-point k-mesh for the density and further k-points of its own for the field's response): 5 s on one H100 GPU.", "Our DFT code, RPA@r²SCAN dielectric matrix at one q-point with its ground state (5 atoms, 4 k-points, 645 empty bands, 150 eV screening cutoff): 7 s on 16 vCPUs (AMD EPYC).", "Our DFT code, DD-RSH-CAM single point (5 atoms, 100 k-points): 24 s on 16 vCPUs (AMD EPYC).", "Our DFT code, DD-RSH-CAM's screened stand-in single point with band energies (5 atoms, 100 k-points, bands at 6 k-points): 64 s on 16 vCPUs (AMD EPYC).", "Our DFT code, r²SCAN single point, 2 runs (5 atoms): 6 s (81 k-points) and 6 s (338 k-points) on 4 vCPUs (Intel Xeon).", "Our DFT code, r²SCAN single point with band energies, 4 runs (5 atoms): from 5 s (121 k-points, bands at 4 k-points) to 8 s (81 k-points, bands at 59 k-points) on 4 vCPUs, summing to 26 s.", "Our DFT code, HSE06 single point with band energies (5 atoms, 100 k-points, bands at 7 k-points): 65 s on 16 vCPUs (AMD EPYC).", "Our DFT code, r²SCAN DFPT Γ-point phonons, permittivity and Born charges with their ground state (5 atoms, 200 k-points, 1,350-point k-mesh for the density and further k-points of its own for the field's response): 44 s on 16 vCPUs (AMD EPYC).", "pydefect, finite-size charge corrections, 8 runs: 2 to 3 s each on 4 vCPUs (AMD EPYC), summing to 20 s.", "Its runs, timed or not, include those on the perfect crystal, and the semilocal search for the defect's structures."]}}